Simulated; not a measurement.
{"formula": "YIrB4", "space_group": "I4/mmm", "property": "Mössbauer parameters", "of": {"nucleus": "193Ir"}, "method": {"name": "r²SCAN", "program": "dft", "known_error": "These runs use's own PAW data, which differ from the ground state's."}, "notes": ["Spin–orbit coupling is left out, which can move the gradients at and beside Ir. In our tests it moved some heavy elements' by next to nothing, and Bi's in Bi₂Se₃ by over half."], "structure": {"cell": {"a": 7.88, "c": 8.489}, "sites": [["Y", "4d", 0, 0.5, 0.25], ["Y", "4e", 0, 0, 0.2817], ["Ir", "8i", 0.2408, 0, 0], ["B", "16l", 0.2356, 0.3923, 0], ["B", "16m", 0.236, 0.236, 0.1511]], "relaxed_in": "r²SCAN", "starting_structure": "a guess, made by putting other elements into another crystal's structure, and relaxing or resizing it with learned potentials"}, "values": {"sites": {"Ir": {"isomer_shift_mm_per_s": 0.72, "quadrupole_splitting_mm_per_s": 2.19, "Vzz_1e21_V_per_m2": 14.2, "asymmetry": 0.11, "Vzz_axis": "along c"}}}, "ground_state": {"method": "r²SCAN", "program": "dft", "energy_above_hull_meV_per_atom": 0, "magnetic_order": "none"}, "notes_on_the_results": {"notes": ["The parameters are for atoms at rest. Velocities are for the γ ray of 73 keV. The splitting has the sign of eQVzz, for the ground level's tabulated quadrupole moment Q of +751 mb (Stone, IAEA, INDC(NDS)-0833, 2021).", "At Ir, a coarser mesh of k-points changes the quadrupole splitting by 0.11 mm/s.", "By Löwdin's projections in the DFT code, Ir's d orbitals hold 7.77 electrons, and dxy + dx²−y² − (dxz + dyz)/2 − dz² is −0.11, with z along the axis of Vzz. These counts move charge from anions to cations, so they compare only between sites with like neighbours, and to about 0.03 electron. A positive imbalance makes Vzz more positive, but uneven p orbitals, which aren't counted, often outweigh it.", "The isomer shift is against Ir metal, from the density at the nucleus by a straight line that is fitted to the measured shifts of 7 sites. So few sites make the known error itself unsure, and five of them are complex ions, which we calculated in salts of our own choice."]}, "run_times": {"this_property": ["r²SCAN single point with electric field gradients (24 atoms, 9×9×9 k-mesh): 65 s on 4 vCPUs (Intel Xeon).", "r²SCAN single point with electric field gradients on a coarser k-mesh as a check (24 atoms, 7×7×7 k-mesh): 55 s on 4 vCPUs (Intel Xeon).", "r²SCAN single point (24 atoms, 7×7×7 k-mesh): 10 s on 16 vCPUs (AMD EPYC).", "Together these used 11 vCPU-minutes."]}}